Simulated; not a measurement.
{"formula": "YBO3", "space_group": "Cmcm", "property": "shifts of the vibrations at Γ with pressure", "method": {"name": "harmonic modes at Γ, from force constants by perturbation theory in r²SCAN, in cells with 2% less and more volume, with the shape and atoms relaxed", "program": "The DFT code, with our own scripts for the modes and their slopes", "known_error": "In our tests on 14 insulators without moments, half of 62 measured slopes, all under 10 cm⁻¹ per GPa, were met within 0.4, and nine in ten within 1.1."}, "notes": ["A Grüneisen parameter is −d ln ν/d ln V, and a slope is that times the frequency over the bulk modulus, both at zero pressure and 0 K.", "In our tests, two codes' Grüneisen parameters differed by up to 0.15 for lines above 170 cm⁻¹, and mostly by up to 0.4 for those from 90 to 150, and none under 90 was compared. For a line near 90 cm⁻¹ that pressure softens fast, they were −5.9 and −4.4.", "Polar modes are taken at their transverse frequencies.", "The remaining notes are on the crystal's structure and ground state.", "The gap in r²SCAN is typically 20 to 30% too narrow, by our tests."], "structure": {"cell": {"a": 11.34, "b": 6.538, "c": 8.821}, "sites": [["Y", "4a", 0, 0, 0], ["Y", "8e", 0.3296, 0, 0], ["B", "4c", 0, 0.4241, 0.25], ["B", "8g", 0.1204, 0.7862, 0.25], ["O", "4c", 0, 0.8818, 0.25], ["O", "8f", 0, 0.3156, 0.1066], ["O", "8g", 0.1085, 0.5568, 0.25], ["O", "16h", 0.1751, 0.1587, 0.6084]], "relaxed_in": "r²SCAN", "starting_structure": "a calculated one from the Materials Project"}, "values": {"highest_mode_slope_cm-1_per_GPa": 5.7, "highest_mode_gruneisen_parameter": 0.81, "least_gruneisen_parameter_of_modes_from_50_cm-1": 0.38, "modes": [{"frequency_cm-1": 118, "symmetry": "Au", "allowed_in": "neither Raman nor infrared", "gruneisen_parameter": 1.9, "slope_cm-1_per_GPa": 1.3, "kinetic_energy_and_motion": "Y 96%"}, {"frequency_cm-1": 119, "symmetry": "B1u", "allowed_in": "infrared", "gruneisen_parameter": 1.8, "slope_cm-1_per_GPa": 1.2, "kinetic_energy_and_motion": "Y 93%"}, {"frequency_cm-1": 138, "symmetry": "B1u", "allowed_in": "infrared", "gruneisen_parameter": 2.8, "slope_cm-1_per_GPa": 2.2, "kinetic_energy_and_motion": "Y 76%, O 24%"}, {"frequency_cm-1": 138, "symmetry": "B2g", "allowed_in": "Raman", "gruneisen_parameter": 3.1, "slope_cm-1_per_GPa": 2.4, "kinetic_energy_and_motion": "Y 80%, O 20%"}, {"frequency_cm-1": 174, "symmetry": "B3u", "allowed_in": "infrared", "gruneisen_parameter": 2.62, "slope_cm-1_per_GPa": 2.6, "kinetic_energy_and_motion": "Y 76%, O 19%; stretches Y–O"}, {"frequency_cm-1": 176, "symmetry": "B2u", "allowed_in": "infrared", "gruneisen_parameter": 1.45, "slope_cm-1_per_GPa": 1.5, "kinetic_energy_and_motion": "Y 92%"}, {"frequency_cm-1": 176, "symmetry": "B1g", "allowed_in": "Raman", "gruneisen_parameter": 1.96, "slope_cm-1_per_GPa": 2.0, "kinetic_energy_and_motion": "Y 93%"}, {"frequency_cm-1": 183, "symmetry": "Au", "allowed_in": "neither Raman nor infrared", "gruneisen_parameter": 2.15, "slope_cm-1_per_GPa": 2.3, "kinetic_energy_and_motion": "Y 95%"}, {"frequency_cm-1": 184, "symmetry": "B2g", "allowed_in": "Raman", "gruneisen_parameter": 1.96, "slope_cm-1_per_GPa": 2.1, "kinetic_energy_and_motion": "Y 97%"}, {"frequency_cm-1": 191, "symmetry": "B1g", "allowed_in": "Raman", "gruneisen_parameter": 2.29, "slope_cm-1_per_GPa": 2.5, "kinetic_energy_and_motion": "Y 76%, O 19%"}, {"frequency_cm-1": 195, "symmetry": "B2u", "allowed_in": "infrared", "gruneisen_parameter": 2.17, "slope_cm-1_per_GPa": 2.4, "kinetic_energy_and_motion": "Y 79%, O 16%"}, {"frequency_cm-1": 197, "symmetry": "B1u", "allowed_in": "infrared", "gruneisen_parameter": 2.5, "slope_cm-1_per_GPa": 2.8, "kinetic_energy_and_motion": "Y 92%"}, {"frequency_cm-1": 202, "symmetry": "B3g", "allowed_in": "Raman", "gruneisen_parameter": 2.27, "slope_cm-1_per_GPa": 2.6, "kinetic_energy_and_motion": "Y 96%"}, {"frequency_cm-1": 204, "symmetry": "Ag", "allowed_in": "Raman", "gruneisen_parameter": 1.98, "slope_cm-1_per_GPa": 2.3, "kinetic_energy_and_motion": "Y 78%, O 15%"}, {"frequency_cm-1": 216, "symmetry": "B1u", "allowed_in": "infrared", "gruneisen_parameter": 1.53, "slope_cm-1_per_GPa": 1.9, "kinetic_energy_and_motion": "O 87%; stretches Y–O"}, {"frequency_cm-1": 221, "symmetry": "B3u", "allowed_in": "infrared", "gruneisen_parameter": 2.22, "slope_cm-1_per_GPa": 2.8, "kinetic_energy_and_motion": "O 80%; turns B₃O₉ groups"}, {"frequency_cm-1": 223, "symmetry": "B1g", "allowed_in": "Raman", "gruneisen_parameter": 1.0, "slope_cm-1_per_GPa": 1.3, "kinetic_energy_and_motion": "O 81%; turns B₃O₉ groups"}, {"frequency_cm-1": 241, "symmetry": "B2u", "allowed_in": "infrared", "gruneisen_parameter": 2.64, "slope_cm-1_per_GPa": 3.7, "kinetic_energy_and_motion": "Y 61%, O 35%; stretches Y–O"}, {"frequency_cm-1": 245, "symmetry": "B3u", "allowed_in": "infrared", "gruneisen_parameter": 1.86, "slope_cm-1_per_GPa": 2.6, "kinetic_energy_and_motion": "Y 52%, O 42%"}, {"frequency_cm-1": 246, "symmetry": "B2g", "allowed_in": "Raman", "gruneisen_parameter": 1.27, "slope_cm-1_per_GPa": 1.8, "kinetic_energy_and_motion": "O 90%; bends B₃O₉ groups"}, {"frequency_cm-1": 250, "symmetry": "B1u", "allowed_in": "infrared", "gruneisen_parameter": 1.65, "slope_cm-1_per_GPa": 2.4, "kinetic_energy_and_motion": "O 73%, Y 26%; bends B₃O₉ groups"}, {"frequency_cm-1": 256, "symmetry": "Au", "allowed_in": "neither Raman nor infrared", "gruneisen_parameter": 1.53, "slope_cm-1_per_GPa": 2.3, "kinetic_energy_and_motion": "O 93%; turns B₃O₉ groups"}, {"frequency_cm-1": 260, "symmetry": "B1g", "allowed_in": "Raman", "gruneisen_parameter": 1.56, "slope_cm-1_per_GPa": 2.3, "kinetic_energy_and_motion": "O 69%, Y 18%; shifts B₃O₉ groups"}, {"frequency_cm-1": 264, "symmetry": "Ag", "allowed_in": "Raman", "gruneisen_parameter": 1.62, "slope_cm-1_per_GPa": 2.5, "kinetic_energy_and_motion": "O 66%, Y 20%; shifts B₃O₉ groups"}, {"frequency_cm-1": 265, "symmetry": "B2u", "allowed_in": "infrared", "gruneisen_parameter": 1.2, "slope_cm-1_per_GPa": 1.8, "kinetic_energy_and_motion": "Y 94%"}, {"frequency_cm-1": 267, "symmetry": "B3g", "allowed_in": "Raman", "gruneisen_parameter": 1.05, "slope_cm-1_per_GPa": 1.6, "kinetic_energy_and_motion": "O 94%; turns B₃O₉ groups"}, {"frequency_cm-1": 284, "symmetry": "B1u", "allowed_in": "infrared", "gruneisen_parameter": 0.87, "slope_cm-1_per_GPa": 1.4, "kinetic_energy_and_motion": "O 88%; stretches Y–O"}, {"frequency_cm-1": 287, "symmetry": "B2g", "allowed_in": "Raman", "gruneisen_parameter": 1.58, "slope_cm-1_per_GPa": 2.6, "kinetic_energy_and_motion": "O 84%; turns B₃O₉ groups"}, {"frequency_cm-1": 300, "symmetry": "B3g", "allowed_in": "Raman", "gruneisen_parameter": 0.97, "slope_cm-1_per_GPa": 1.7, "kinetic_energy_and_motion": "O 95%; bends B₃O₉ groups"}, {"frequency_cm-1": 303, "symmetry": "Au", "allowed_in": "neither Raman nor infrared", "gruneisen_parameter": 1.58, "slope_cm-1_per_GPa": 2.8, "kinetic_energy_and_motion": "O 97%; bends B₃O₉ groups"}, {"frequency_cm-1": 323, "symmetry": "B3g", "allowed_in": "Raman", "gruneisen_parameter": 1.7, "slope_cm-1_per_GPa": 3.2, "kinetic_energy_and_motion": "O 98%; bends B₃O₉ groups"}, {"frequency_cm-1": 341, "symmetry": "B1u", "allowed_in": "infrared", "gruneisen_parameter": 2.62, "slope_cm-1_per_GPa": 5.2, "kinetic_energy_and_motion": "O 66%, Y 28%; stretches Y–O"}, {"frequency_cm-1": 346, "symmetry": "B2u", "allowed_in": "infrared", "gruneisen_parameter": 1.75, "slope_cm-1_per_GPa": 3.5, "kinetic_energy_and_motion": "O 88%; bends B₃O₉ groups"}, {"frequency_cm-1": 353, "symmetry": "B1g", "allowed_in": "Raman", "gruneisen_parameter": 1.72, "slope_cm-1_per_GPa": 3.5, "kinetic_energy_and_motion": "O 88%; bends B₃O₉ groups"}, {"frequency_cm-1": 377, "symmetry": "B3g", "allowed_in": "Raman", "gruneisen_parameter": 1.84, "slope_cm-1_per_GPa": 4.0, "kinetic_energy_and_motion": "O 80%, B 20%; shifts B₃O₉ groups"}, {"frequency_cm-1": 392, "symmetry": "B2u", "allowed_in": "infrared", "gruneisen_parameter": 0.52, "slope_cm-1_per_GPa": 1.2, "kinetic_energy_and_motion": "O 95%; bends B₃O₉ groups"}, {"frequency_cm-1": 398, "symmetry": "Au", "allowed_in": "neither Raman nor infrared", "gruneisen_parameter": 0.97, "slope_cm-1_per_GPa": 2.2, "kinetic_energy_and_motion": "O 99%; bends B₃O₉ groups"}, {"frequency_cm-1": 400, "symmetry": "B2g", "allowed_in": "Raman", "gruneisen_parameter": 1.0, "slope_cm-1_per_GPa": 2.3, "kinetic_energy_and_motion": "O 99%; bends B₃O₉ groups"}, {"frequency_cm-1": 401, "symmetry": "B3u", "allowed_in": "infrared", "gruneisen_parameter": 0.38, "slope_cm-1_per_GPa": 0.9, "kinetic_energy_and_motion": "O 96%; bends B₃O₉ groups"}, {"frequency_cm-1": 412, "symmetry": "B1g", "allowed_in": "Raman", "gruneisen_parameter": 0.66, "slope_cm-1_per_GPa": 1.6, "kinetic_energy_and_motion": "O 95%; bends B₃O₉ groups"}, {"frequency_cm-1": 412, "symmetry": "Ag", "allowed_in": "Raman", "gruneisen_parameter": 0.61, "slope_cm-1_per_GPa": 1.4, "kinetic_energy_and_motion": "O 98%; bends B₃O₉ groups"}, {"frequency_cm-1": 420, "symmetry": "B2u", "allowed_in": "infrared", "gruneisen_parameter": 1.12, "slope_cm-1_per_GPa": 2.7, "kinetic_energy_and_motion": "O 91%; bends B₃O₉ groups"}, {"frequency_cm-1": 427, "symmetry": "Ag", "allowed_in": "Raman", "gruneisen_parameter": 1.17, "slope_cm-1_per_GPa": 2.9, "kinetic_energy_and_motion": "O 94%; bends B₃O₉ groups"}, {"frequency_cm-1": 439, "symmetry": "Ag", "allowed_in": "Raman", "gruneisen_parameter": 1.26, "slope_cm-1_per_GPa": 3.2, "kinetic_energy_and_motion": "O 88%; bends B₃O₉ groups"}, {"frequency_cm-1": 444, "symmetry": "B3u", "allowed_in": "infrared", "gruneisen_parameter": 1.35, "slope_cm-1_per_GPa": 3.5, "kinetic_energy_and_motion": "O 85%; bends B₃O₉ groups"}, {"frequency_cm-1": 473, "symmetry": "B1u", "allowed_in": "infrared", "gruneisen_parameter": 1.23, "slope_cm-1_per_GPa": 3.4, "kinetic_energy_and_motion": "O 93%; bends B₃O₉ groups"}, {"frequency_cm-1": 490, "symmetry": "Au", "allowed_in": "neither Raman nor infrared", "gruneisen_parameter": 1.25, "slope_cm-1_per_GPa": 3.5, "kinetic_energy_and_motion": "O 91%; bends B₃O₉ groups"}, {"frequency_cm-1": 497, "symmetry": "B2g", "allowed_in": "Raman", "gruneisen_parameter": 1.22, "slope_cm-1_per_GPa": 3.5, "kinetic_energy_and_motion": "O 96%; bends B₃O₉ groups"}, {"frequency_cm-1": 518, "symmetry": "B3g", "allowed_in": "Raman", "gruneisen_parameter": 1.13, "slope_cm-1_per_GPa": 3.4, "kinetic_energy_and_motion": "O 94%; bends B₃O₉ groups"}, {"frequency_cm-1": 562, "symmetry": "Ag", "allowed_in": "Raman", "gruneisen_parameter": 0.39, "slope_cm-1_per_GPa": 1.3, "kinetic_energy_and_motion": "O 87%; bends B₃O₉ groups"}, {"frequency_cm-1": 562, "symmetry": "B2u", "allowed_in": "infrared", "gruneisen_parameter": 0.38, "slope_cm-1_per_GPa": 1.2, "kinetic_energy_and_motion": "O 88%; bends B₃O₉ groups"}, {"frequency_cm-1": 573, "symmetry": "B3u", "allowed_in": "infrared", "gruneisen_parameter": 0.43, "slope_cm-1_per_GPa": 1.4, "kinetic_energy_and_motion": "O 86%; bends B₃O₉ groups"}, {"frequency_cm-1": 573, "symmetry": "B1g", "allowed_in": "Raman", "gruneisen_parameter": 0.42, "slope_cm-1_per_GPa": 1.4, "kinetic_energy_and_motion": "O 88%; bends B₃O₉ groups"}, {"frequency_cm-1": 612, "symmetry": "B2u", "allowed_in": "infrared", "gruneisen_parameter": 0.79, "slope_cm-1_per_GPa": 2.8, "kinetic_energy_and_motion": "O 87%; stretches B–O symmetrically"}, {"frequency_cm-1": 619, "symmetry": "Ag", "allowed_in": "Raman", "gruneisen_parameter": 0.79, "slope_cm-1_per_GPa": 2.8, "kinetic_energy_and_motion": "O 87%; stretches B–O symmetrically"}, {"frequency_cm-1": 635, "symmetry": "B1u", "allowed_in": "infrared", "gruneisen_parameter": 1.0, "slope_cm-1_per_GPa": 3.7, "kinetic_energy_and_motion": "O 90%; bends B₃O₉ groups"}, {"frequency_cm-1": 650, "symmetry": "B2g", "allowed_in": "Raman", "gruneisen_parameter": 0.93, "slope_cm-1_per_GPa": 3.5, "kinetic_energy_and_motion": "O 88%; bends B₃O₉ groups"}, {"frequency_cm-1": 684, "symmetry": "B1g", "allowed_in": "Raman", "gruneisen_parameter": 0.46, "slope_cm-1_per_GPa": 1.8, "kinetic_energy_and_motion": "B 73%, O 27%; bends B₃O₉ groups"}, {"frequency_cm-1": 684, "symmetry": "B3u", "allowed_in": "infrared", "gruneisen_parameter": 0.45, "slope_cm-1_per_GPa": 1.8, "kinetic_energy_and_motion": "B 73%, O 27%; bends B₃O₉ groups"}, {"frequency_cm-1": 691, "symmetry": "Au", "allowed_in": "neither Raman nor infrared", "gruneisen_parameter": 0.92, "slope_cm-1_per_GPa": 3.6, "kinetic_energy_and_motion": "O 90%; bends B₃O₉ groups"}, {"frequency_cm-1": 691, "symmetry": "B3g", "allowed_in": "Raman", "gruneisen_parameter": 0.99, "slope_cm-1_per_GPa": 3.9, "kinetic_energy_and_motion": "O 92%; bends B₃O₉ groups"}, {"frequency_cm-1": 706, "symmetry": "B1u", "allowed_in": "infrared", "gruneisen_parameter": 0.87, "slope_cm-1_per_GPa": 3.5, "kinetic_energy_and_motion": "O 94%; bends B₃O₉ groups"}, {"frequency_cm-1": 718, "symmetry": "B3g", "allowed_in": "Raman", "gruneisen_parameter": 0.9, "slope_cm-1_per_GPa": 3.8, "kinetic_energy_and_motion": "O 94%; bends B₃O₉ groups"}, {"frequency_cm-1": 719, "symmetry": "B2u", "allowed_in": "infrared", "gruneisen_parameter": 0.55, "slope_cm-1_per_GPa": 2.3, "kinetic_energy_and_motion": "O 77%, B 21%; bends B₃O₉ groups"}, {"frequency_cm-1": 723, "symmetry": "Ag", "allowed_in": "Raman", "gruneisen_parameter": 0.57, "slope_cm-1_per_GPa": 2.4, "kinetic_energy_and_motion": "O 80%, B 20%; bends B₃O₉ groups"}, {"frequency_cm-1": 780, "symmetry": "B3u", "allowed_in": "infrared", "gruneisen_parameter": 1.42, "slope_cm-1_per_GPa": 6.4, "kinetic_energy_and_motion": "O 84%, B 16%; stretches B–O antisymmetrically"}, {"frequency_cm-1": 780, "symmetry": "B1g", "allowed_in": "Raman", "gruneisen_parameter": 1.41, "slope_cm-1_per_GPa": 6.4, "kinetic_energy_and_motion": "O 85%, B 15%; stretches B–O antisymmetrically"}, {"frequency_cm-1": 831, "symmetry": "B2u", "allowed_in": "infrared", "gruneisen_parameter": 0.81, "slope_cm-1_per_GPa": 3.9, "kinetic_energy_and_motion": "B 64%, O 36%; stretches B–O"}, {"frequency_cm-1": 836, "symmetry": "Ag", "allowed_in": "Raman", "gruneisen_parameter": 0.83, "slope_cm-1_per_GPa": 4.0, "kinetic_energy_and_motion": "B 65%, O 35%; stretches B–O"}, {"frequency_cm-1": 848, "symmetry": "B1g", "allowed_in": "Raman", "gruneisen_parameter": 0.95, "slope_cm-1_per_GPa": 4.6, "kinetic_energy_and_motion": "B 64%, O 36%; stretches B–O"}, {"frequency_cm-1": 849, "symmetry": "B3u", "allowed_in": "infrared", "gruneisen_parameter": 0.94, "slope_cm-1_per_GPa": 4.6, "kinetic_energy_and_motion": "B 64%, O 36%; stretches B–O"}, {"frequency_cm-1": 904, "symmetry": "B2u", "allowed_in": "infrared", "gruneisen_parameter": 0.86, "slope_cm-1_per_GPa": 4.5, "kinetic_energy_and_motion": "O 69%, B 31%; stretches B–O"}, {"frequency_cm-1": 908, "symmetry": "Ag", "allowed_in": "Raman", "gruneisen_parameter": 0.87, "slope_cm-1_per_GPa": 4.5, "kinetic_energy_and_motion": "O 74%, B 26%; stretches B–O"}, {"frequency_cm-1": 910, "symmetry": "B1g", "allowed_in": "Raman", "gruneisen_parameter": 0.73, "slope_cm-1_per_GPa": 3.8, "kinetic_energy_and_motion": "O 64%, B 36%; stretches B–O"}, {"frequency_cm-1": 911, "symmetry": "B3u", "allowed_in": "infrared", "gruneisen_parameter": 0.76, "slope_cm-1_per_GPa": 4.0, "kinetic_energy_and_motion": "O 69%, B 31%; stretches B–O"}, {"frequency_cm-1": 978, "symmetry": "B2u", "allowed_in": "infrared", "gruneisen_parameter": 0.64, "slope_cm-1_per_GPa": 3.6, "kinetic_energy_and_motion": "B 63%, O 36%; stretches B–O"}, {"frequency_cm-1": 987, "symmetry": "B1g", "allowed_in": "Raman", "gruneisen_parameter": 0.82, "slope_cm-1_per_GPa": 4.7, "kinetic_energy_and_motion": "B 55%, O 44%; stretches B–O"}, {"frequency_cm-1": 997, "symmetry": "B1u", "allowed_in": "infrared", "gruneisen_parameter": 0.79, "slope_cm-1_per_GPa": 4.5, "kinetic_energy_and_motion": "B 80%, O 20%; stretches B–O antisymmetrically"}, {"frequency_cm-1": 999, "symmetry": "Ag", "allowed_in": "Raman", "gruneisen_parameter": 0.63, "slope_cm-1_per_GPa": 3.6, "kinetic_energy_and_motion": "B 63%, O 37%; stretches B–O"}, {"frequency_cm-1": 1010, "symmetry": "B3u", "allowed_in": "infrared", "gruneisen_parameter": 0.81, "slope_cm-1_per_GPa": 4.7, "kinetic_energy_and_motion": "B 57%, O 43%; stretches B–O"}, {"frequency_cm-1": 1022, "symmetry": "B2u", "allowed_in": "infrared", "gruneisen_parameter": 0.71, "slope_cm-1_per_GPa": 4.2, "kinetic_energy_and_motion": "B 61%, O 38%; stretches B–O symmetrically"}, {"frequency_cm-1": 1029, "symmetry": "B3g", "allowed_in": "Raman", "gruneisen_parameter": 0.82, "slope_cm-1_per_GPa": 4.8, "kinetic_energy_and_motion": "B 78%, O 22%; stretches B–O antisymmetrically"}, {"frequency_cm-1": 1031, "symmetry": "Ag", "allowed_in": "Raman", "gruneisen_parameter": 0.75, "slope_cm-1_per_GPa": 4.5, "kinetic_energy_and_motion": "B 60%, O 40%; stretches B–O symmetrically"}, {"frequency_cm-1": 1040, "symmetry": "B1u", "allowed_in": "infrared", "gruneisen_parameter": 0.98, "slope_cm-1_per_GPa": 5.9, "kinetic_energy_and_motion": "B 80%, O 19%; stretches B–O antisymmetrically"}, {"frequency_cm-1": 1055, "symmetry": "B2g", "allowed_in": "Raman", "gruneisen_parameter": 1.0, "slope_cm-1_per_GPa": 6.1, "kinetic_energy_and_motion": "B 78%, O 21%; stretches B–O antisymmetrically"}, {"frequency_cm-1": 1058, "symmetry": "Au", "allowed_in": "neither Raman nor infrared", "gruneisen_parameter": 1.01, "slope_cm-1_per_GPa": 6.2, "kinetic_energy_and_motion": "B 77%, O 22%; stretches B–O antisymmetrically"}, {"frequency_cm-1": 1207, "symmetry": "B3g", "allowed_in": "Raman", "gruneisen_parameter": 0.81, "slope_cm-1_per_GPa": 5.7, "kinetic_energy_and_motion": "B 71%, O 29%; stretches B–O antisymmetrically"}], "bulk_modulus_GPa": 173, "percent_change_of_axes_for_1_percent_of_volume": {"a": 0.4, "b": 0.39, "c": 0.2}}, "measured": ["Measured on YBO3 (monoclinic pseudo-vaterite, C2/c): bulk modulus 164 GPa (high-pressure powder XRD)."], "ground_state": {"method": "r²SCAN", "program": "dft", "energy_above_hull_meV_per_atom": 0, "magnetic_order": "none"}, "notes_on_the_results": {"notes": ["A separate calculation of its harmonic spectrum, by frozen waves, found no imaginary mode at its own wavevectors."]}, "run_times": {"this_property": ["r²SCAN relaxation in a fixed cell, 6 runs (30 atoms, 144 k-points): from 12 s (2 steps) to 22 s (5 steps) on 16 vCPUs, summing to 1.9 min.", "r²SCAN DFPT Γ-point phonons with their ground state, 3 runs (30 atoms, 36 k-points): 44 to 54 s each on 16 vCPUs (AMD EPYC), summing to 2.4 min.", "Together these used 69 vCPU-minutes."]}}